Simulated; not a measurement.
{"formula": "MoO(SO4)", "space_group": "P-1", "property": "orbital make-up of the electronic states", "method": {"name": "r²SCAN+U (U = 2.7 eV on Mo), with Löwdin's projections of the states", "program": "our DFT code", "known_error": "In our tests on eleven compounds of Cr to Ni, VASP's U, which acts on other orbitals than our DFT code's, gave the d states 1 to 9 points more of the valence edge, in one made the lowest empty state another band's, and moved the d states' centre up by up to 0.4 eV and the anion's p down by up to 0.6 in the five where those were compared, while another choice of orbitals often changes a share by 10 to 60% of itself."}, "notes": ["Our DFT code projects the states on free atoms' orbitals, made orthogonal by Löwdin's method, and our own script averages over energy, so counts and shares are approximate.", "A shell's centre is the mean energy of the middle 80% of its filled states, over all its element's atoms, and its marks are the means around their 10% and 90% points. Its count includes its share of the bonds, so a formally empty shell has one too.", "What a shell has below the lowest energy that is counted, as in the 2s bands of N, O and F, is left out, so its count can be short.", "Energies are from the valence-band top, and states are counted down to −12 eV. A shell may have gaps between its marks, so its centre is a mean and needn't be a level. Weight in a distant band can pull a mark far out, and the centre too.", "The U lowers the filled states of the shell that it acts on and raises the empty ones, so these figures depend on its size.", "The shares of the highest filled and the lowest empty state are means over any states that are degenerate with them. Those within 0.3 eV can differ, since a flatter band nearby can outweigh that state.", "The rest of the states lies in shells that aren't named, such as most elements' outer s, or in no orbital, as between the atoms. Most metals' empty p shells aren't projected on, so their neighbours' counts and shares take in part of that weight.", "The remaining notes are on the crystal's structure and ground state.", "The gap in r²SCAN+U may be too narrow, but a U on Mo or W can also open a gap in a crystal that is really a metal.", "r²SCAN+U can choose the wrong magnetic order, or give one to a crystal that really has none."], "caution": "The crystal's structure or ground state is in some doubt; see the notes after the results.", "values": {"filled_shells": {"Mo 4d": {"electrons_per_atom": 3.8, "centre_eV": -4.01, "lower_mark_eV": -8.1, "upper_mark_eV": -0.7}, "S 3p": {"electrons_per_atom": 1.2, "centre_eV": -8.45, "lower_mark_eV": -9.3, "upper_mark_eV": -4.9}, "O 2p": {"electrons_per_atom": 4.8, "centre_eV": -4.83, "lower_mark_eV": -9.1, "upper_mark_eV": -2.4}}, "shares_within_0.3_eV_of_the_valence_band_top_percent": {"Mo 4d": 52, "O 2p": 44, "S 3p": 1, "the rest": 3}, "shares_within_0.3_eV_of_the_conduction_band_bottom_percent": {"Mo 4d": 53, "O 2p": 41, "S 3p": 1, "the rest": 5}, "shares_of_the_highest_filled_state_percent": {"Mo 4d": 51, "O 2p": 45, "S 3p": 1, "the rest": 3}, "shares_of_the_lowest_empty_state_percent": {"Mo 4d": 53, "O 2p": 41, "the rest": 6}}, "structure": {"cell": {"a": 5.181, "b": 5.268, "c": 7.367, "alpha": 110.07, "beta": 108.97, "gamma": 92.44}, "sites": [["Mo", "1a", 0, 0, 0], ["Mo", "1g", 0, 0.5, 0.5], ["S", "2i", 0.396, 0.1415, 0.7522], ["O", "2i", 0.0645, 0.2954, 0.236], ["O", "2i", 0.2946, 0.1865, 0.9258], ["O", "2i", 0.2767, 0.8687, 0.5865], ["O", "2i", 0.2987, 0.8258, 0.164], ["O", "2i", 0.3351, 0.3565, 0.6688]], "relaxed_in": "r²SCAN+U (U = 2.7 eV on Mo)", "starting_structure": "a calculated one from the Alexandria database"}, "ground_state": {"method": "r²SCAN+U", "program": "our DFT code", "energy_above_hull_meV_per_atom": 0, "magnetic_order": "antiferromagnetic"}, "notes_on_the_results": {"notes": ["The remaining notes are on the crystal's structure and ground state.", "The electrons with a U may settle in several states, and this is the lowest that a search found in this cell."]}, "run_times": {"this_property": ["Our DFT code, r²SCAN+U single point with density of states (28 atoms, 4×4×4 k-mesh, 648-point k-mesh for the density of states, spin-polarised): 2.1 min on 16 vCPUs (AMD EPYC)."]}}